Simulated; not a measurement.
{"formula": "Sc2Ni3Rh", "space_group": "R-3m", "property": "Bader charges", "method": {"name": "r²SCAN, with Bader's analysis of the density", "program": "our DFT code", "known_error": "In our tests on over 100 crystals, our DFT code's and VASP's mean charges of an element differed by 0.01 e in the median, and by about 0.3 e at most, in perchlorates, where our DFT code's match a calculation with all the electrons."}, "notes": ["A Bader charge is not an oxidation state: in a salt it's usually smaller, and in an alloy it also counts how the atoms share the space.", "Our own script averages the atoms' charges, and gives any maximum of the density on a bond between two like atoms of a non-metal or metalloid to those atoms.", "Electrons between the atoms, as in an electride, count as an atom's unless the density has a maximum there."], "structure": {"cell": {"a": 4.832, "c": 12.543}, "sites": [["Sc", "6c", 0, 0, 0.3781], ["Ni", "9d", 0.5, 0, 0.5], ["Rh", "3a", 0, 0, 0]], "relaxed_in": "r²SCAN", "starting_structure": "a calculated one from the Alexandria database"}, "values": {"mean_charges_e": {"Sc": 1.53, "Ni": -0.6, "Rh": -1.25}, "mean_basin_volumes_Å3": {"Sc": 10.8, "Ni": 14.4, "Rh": 19.7}}, "ground_state": {"method": "r²SCAN", "program": "our DFT code", "energy_above_hull_meV_per_atom": 52, "magnetic_order": "none"}, "run_times": {"this_property": ["Our DFT code, r²SCAN single point with Bader charges (6 atoms, 10×10×10 k-mesh): 17 s on 4 vCPUs (AMD EPYC)."]}}